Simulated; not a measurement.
{"material": "amorphous Si₇₆Y₂₄ oxynitride with 69% N", "family": "silicate glasses and oxynitrides", "design": {"base": "Si", "second": "Y", "second_percent": 24, "third": null, "third_percent": 0, "fourth": null, "fourth_percent": 0, "nitrogen": 69}, "nominal_atomic_percent": {"N": 40.22, "O": 18.07, "Si": 31.7, "Y": 10.01}, "method": "One cell of this glass, which learned potentials quenched from the melt and DFT then relaxed. One cell's values scatter about the glass's. Springs kept the hot anions from pairing. So fast a quench leaves more disorder than a real glass has, and the composition may really crystallise or unmix. VASP then calculated the cells in r²SCAN+rVV10 at one k-point, without spin. A cell counts as relaxed if no force is over 0.15 eV/Å. A learned potential proposes how the ions follow a strain or a field, and directions in which it slides are pinned. That can leave one cell's modulus a fifth too high. The moduli are Voigt's averages, an upper bound. Neighbours are counted within 1.32 times the cation's usual distance to its three nearest anions, and their means are over the cations. The mean bond length averages each kind of bond's median. The formation energy is from the elements' crystals and molecules, whose runs had their own cutoff and k-meshes, with no correction. The electrons' responses are plain r²SCAN's. The spectrum is of independent electrons on a finer mesh, with the empty bands raised by HSE06's shift. Tauc's line is fitted where α is 30,000 to 200,000 per cm, and no gap is given where it ends well below the cells' lowest transitions. The index is at 633 nm, from ε∞ in a finite field, with that spectrum's dispersion.", "check_against_measurements": {"summary": "Against measurements on dense films and bulk glasses of oxides and oxynitrides, this method's mean error, and its root-mean-square error in a change, were: density 1% low and 5% (45 cases); Young's modulus 18% low and 21% (29 cases); index 1% high and 3% (34 cases); dielectric constant κ 3% low and 37% (76 cases); Tauc gap 13% low and 23% (31 cases, and 1 with no value). Over amorphous materials of all sorts, they were 1% high and 2% for 50 bond lengths, and 1% high and 13% for 53 coordination numbers. No formation energy or thermal conductivity was compared.", "properties": {"density": {"bar": "met", "least_change_taken_as_resolved": "12%"}, "Young's modulus": {"bar": "missed, with an error in a change of 21% (23% among films), against a bar of 11% and 64% for predicting no change", "least_change_taken_as_resolved": "26%"}, "refractive index": {"bar": "missed, with an error in a change of 4.1% among films, against a bar of 3.5% and 19% for predicting no change", "least_change_taken_as_resolved": "7%"}, "dielectric constant κ": {"bar": "missed, with an error in a change of 37% (45% among films), against a bar of 15% and 90% for predicting no change", "least_change_taken_as_resolved": "45%"}, "Tauc gap": {"bar": "missed, with an error in a change of 23%, against a bar of 9% and 39% for predicting no change", "least_change_taken_as_resolved": "26%"}, "mean bond length": {"bar": "missed, with an error in a change of 2.7% among films, against a bar of 2% and 22% for predicting no change", "least_change_taken_as_resolved": "4%"}, "mean coordination number": {"bar": "missed, with an error in a change of 13% (15% among films), against a bar of 10% and 69% for predicting no change", "least_change_taken_as_resolved": "17%"}}}, "atoms_in_the_cell": {"N": 40, "O": 19, "Si": 32, "Y": 10}, "density_g_per_cm3": 3.547, "youngs_modulus_gpa": 156.84, "mean_coordination": 4.429, "mean_bond_length_angstrom": 1.911, "formation_energy_ev_per_atom": -1.861, "static_dielectric_constant": 10.84, "refractive_index": 1.994, "tauc_gap_ev": 4.335, "bulk_modulus_gpa": 117.776, "shear_modulus_gpa": 61.359, "electronic_dielectric_constant": 3.854, "hse06_gap_between_levels_at_gamma_ev": 3.506, "failures": [], "structure_from_the_learned_potential": {"cubic_cell_side_angstrom": 10.763, "positions_angstrom": {"N": [[0.869, 9.602, 2.225], [4.044, 6.917, 9.978], [4.782, 4.446, 10.755], [1.075, 1.821, 1.426], [5.013, 7.885, 4.625], [9.133, 1.875, 0.697], [7.721, 3.934, 2.442], [2.493, 6.613, 4.592], [10.013, 6.691, 3.71], [7.371, 0.923, 6.415], [8.788, 4.391, 5.063], [7.663, 4.668, 10.453], [9.393, 10.163, 5.02], [5.251, 9.951, 0.505], [4.722, 2.143, 2.093], [9.044, 0.589, 8.777], [10.124, 2.449, 3.376], [0.205, 5.596, 9.281], [10.25, 5.967, 6.534], [4.084, 5.407, 3.054], [0.775, 6.815, 1.434], [3.952, 1.319, 9.713], [0.043, 10.492, 10.557], [7.922, 9.104, 7.257], [8.354, 6.482, 8.341], [4.867, 2.408, 5.238], [1.744, 8.46, 10.389], [3.404, 8.05, 2.12], [6.396, 10.706, 8.921], [7.551, 1.79, 3.886], [6.299, 4.436, 8.38], [4.718, 10.235, 3.167], [7.987, 10.222, 0.55], [10.217, 4.644, 1.31], [7.071, 9.74, 4.46], [2.921, 0.137, 1.12], [6.776, 8.124, 9.717], [7.865, 7.282, 5.124], [2.08, 4.773, 10.726], [3.006, 4.773, 8.341]], "O": [[2.567, 7.938, 7.741], [3.713, 9.567, 9.212], [1.711, 9.587, 5.413], [6.404, 2.288, 10.149], [10.514, 8.155, 8.495], [2.4, 1.481, 6.353], [2.79, 3.796, 5.008], [5.794, 5.333, 5.341], [5.281, 1.969, 7.623], [6.01, 7.265, 7.128], [8.151, 6.493, 1.442], [1.27, 4.691, 3.158], [1.07, 2.867, 9.162], [8.971, 3.937, 7.915], [2.749, 1.26, 3.796], [6.136, 8.085, 2.059], [1.15, 10.276, 8.223], [4.952, 10.539, 5.892], [0.03, 3.001, 6.358]], "Si": [[8.211, 8.972, 5.578], [5.385, 9.574, 4.563], [9.759, 4.181, 6.485], [6.143, 6.89, 5.538], [6.158, 3.909, 9.995], [4.821, 9.062, 1.908], [5.718, 1.297, 6.183], [9.219, 0.458, 10.503], [3.16, 2.189, 5.122], [0.605, 5.593, 0.229], [7.972, 0.471, 4.831], [10.334, 2.529, 1.703], [0.576, 9.319, 9.423], [8.446, 4.883, 1.226], [1.724, 8.277, 1.432], [2.64, 5.05, 3.946], [7.223, 7.777, 8.157], [7.778, 10.756, 7.868], [5.5, 1.355, 9.126], [10.038, 6.596, 8.226], [8.638, 3.151, 3.743], [0.153, 5.764, 2.648], [3.881, 10.616, 10.497], [3.572, 5.326, 9.917], [7.89, 4.889, 8.697], [1.518, 4.386, 9.056], [3.796, 7.059, 3.561], [3.048, 8.043, 9.308], [6.69, 9.678, 10.319], [1.14, 0.162, 1.098], [3.839, 0.814, 2.571], [9.155, 6.092, 5.023]], "Y": [[0.166, 1.495, 7.888], [4.675, 4.217, 6.933], [7.068, 1.445, 1.594], [2.972, 10.206, 7.075], [8.392, 8.292, 2.526], [1.247, 7.607, 5.997], [3.065, 2.715, 0.545], [5.604, 3.785, 3.471], [0.602, 0.196, 4.058], [5.979, 6.608, 0.375]]}}, "structure_relaxed_by_dft": {"cubic_cell_side_angstrom": 10.747, "positions_angstrom": {"N": [[0.849, 9.587, 2.218], [4.043, 6.905, 9.968], [4.778, 4.429, 0.015], [1.071, 1.818, 1.427], [5.007, 7.878, 4.619], [9.12, 1.883, 0.69], [7.695, 3.934, 2.438], [2.467, 6.624, 4.589], [9.997, 6.687, 3.721], [7.382, 0.928, 6.403], [8.763, 4.377, 5.061], [7.662, 4.649, 10.438], [9.389, 10.141, 5.011], [5.254, 9.953, 0.507], [4.708, 2.151, 2.087], [9.036, 0.586, 8.763], [10.095, 2.451, 3.368], [0.202, 5.583, 9.276], [10.236, 5.941, 6.529], [4.063, 5.419, 3.056], [0.763, 6.806, 1.435], [3.938, 1.304, 9.677], [0.054, 10.496, 10.526], [7.921, 9.088, 7.243], [8.338, 6.463, 8.319], [4.87, 2.401, 5.216], [1.736, 8.444, 10.369], [3.387, 8.056, 2.121], [6.39, 10.684, 8.9], [7.533, 1.777, 3.872], [6.28, 4.44, 8.375], [4.712, 10.228, 3.163], [7.988, 10.203, 0.555], [10.203, 4.627, 1.317], [7.069, 9.722, 4.44], [2.918, 0.133, 1.121], [6.774, 8.105, 9.71], [7.846, 7.258, 5.134], [2.078, 4.767, 10.72], [3.014, 4.748, 8.345]], "O": [[2.558, 7.92, 7.716], [3.714, 9.54, 9.197], [1.717, 9.607, 5.401], [6.384, 2.276, 10.139], [10.484, 8.141, 8.49], [2.425, 1.486, 6.366], [2.792, 3.798, 5.014], [5.793, 5.318, 5.327], [5.291, 1.978, 7.604], [5.99, 7.253, 7.126], [8.15, 6.487, 1.433], [1.256, 4.681, 3.173], [1.082, 2.849, 9.172], [8.962, 3.912, 7.908], [2.745, 1.261, 3.801], [6.136, 8.082, 2.046], [1.145, 10.253, 8.194], [4.964, 10.526, 5.886], [0.031, 2.977, 6.342]], "Si": [[8.196, 8.947, 5.563], [5.382, 9.562, 4.552], [9.744, 4.162, 6.472], [6.131, 6.88, 5.531], [6.148, 3.9, 9.983], [4.808, 9.053, 1.901], [5.734, 1.306, 6.164], [9.213, 0.468, 10.484], [3.168, 2.192, 5.122], [0.604, 5.58, 0.238], [7.971, 0.466, 4.817], [10.318, 2.534, 1.7], [0.572, 9.305, 9.404], [8.436, 4.872, 1.224], [1.715, 8.266, 1.426], [2.627, 5.056, 3.951], [7.215, 7.764, 8.142], [7.774, 10.739, 7.852], [5.49, 1.345, 9.099], [10.022, 6.575, 8.214], [8.612, 3.148, 3.741], [0.15, 5.76, 2.659], [3.876, 10.594, 10.477], [3.576, 5.314, 9.917], [7.877, 4.872, 8.682], [1.521, 4.375, 9.054], [3.777, 7.067, 3.563], [3.04, 8.018, 9.288], [6.686, 9.66, 10.302], [1.133, 0.158, 1.099], [3.828, 0.817, 2.57], [9.135, 6.076, 5.026]], "Y": [[0.176, 1.488, 7.885], [4.661, 4.223, 6.915], [7.037, 1.437, 1.579], [2.986, 10.19, 7.075], [8.397, 8.32, 2.478], [1.211, 7.629, 5.974], [3.049, 2.696, 0.528], [5.576, 3.804, 3.45], [0.594, 0.221, 4.053], [5.983, 6.59, 0.382]]}}, "run_times": ["melt and quench on the learned potential PET-MAD-S 1.6 (with VASP's single points, to correct its pressure), 6 runs (98 to 103 atoms): 7,266 to 7,664 s each on 4 vCPUs (AMD EPYC).", "r²SCAN+rVV10 relaxation in VASP, 6 runs (98 to 103 atoms): 281 to 465 s each on 16 vCPUs (AMD EPYC).", "r²SCAN response to a field in VASP, 4 runs (98 to 101 atoms): 688 to 1,427 s each on 16 vCPUs (AMD EPYC, Intel Xeon).", "r²SCAN+rVV10 force constants in VASP, 4 runs (98 to 101 atoms): 373 to 849 s each on 16 vCPUs (AMD EPYC, Intel Xeon).", "r²SCAN+rVV10 elastic constants in VASP, 6 runs (98 to 103 atoms): 628 to 1,081 s each on 16 vCPUs (AMD EPYC, Intel Xeon).", "HSE06 levels in VASP, 4 runs (98 to 101 atoms): 132 to 226 s each on 16 vCPUs (AMD EPYC, Intel Xeon).", "r²SCAN optical spectrum in VASP, 4 runs (98 to 101 atoms): 661 to 890 s each on 16 vCPUs (AMD EPYC)."]}